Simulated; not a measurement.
{"material": "amorphous Ge₂₇Te₃₁S₂₂Se₂₀", "family": "selector and phase-change alloys", "design": {"base": "Ge", "second": "Te", "second_percent": 31, "third": "S", "third_percent": 22, "fourth": "Se", "fourth_percent": 20}, "nominal_atomic_percent": {"Ge": 27.0, "S": 22.0, "Se": 20.0, "Te": 31.0}, "method": "One cell of this glass, which learned potentials quenched from the melt and DFT then relaxed. One cell's values scatter about the glass's. The melts were cooled under a load, which was chosen to bring six trial glasses near their measured densities. So fast a quench leaves more disorder than a real glass has, and the composition may really crystallise or unmix. VASP then calculated the cells in r²SCAN+rVV10 at one k-point, without spin. A cell counts as relaxed if no force is over 0.15 eV/Å. A learned potential proposes how the ions follow a strain or a field, and directions in which it slides are pinned. That can leave one cell's modulus a fifth too high. The moduli are Voigt's averages, an upper bound. Neighbours are counted within 0.4 Å of the sum of their covalent radii but not across four-membered rings, and their means are over the atoms. The mean bond length averages each kind of bond's median. The formation energy is from the elements' crystals and molecules, whose runs had their own cutoff and k-meshes, with no correction. The electrons' responses are plain r²SCAN's. The spectrum is of independent electrons on a finer mesh, with the empty bands raised by HSE06's shift. Tauc's line is fitted where α is 100,000 to 400,000 per cm. The index is at 1550 nm, from that spectrum alone. The index leaves out the defects' absorption, below the Tauc gap or under 0.25 eV in r²SCAN. A nearly gapless cell's index can be a fifth from the others'.", "check_against_measurements": {"summary": "Against measurements on chalcogenide films and glasses, this method's mean error, and its root-mean-square error in a change, were: density 3% low and 4% (32 cases, and 1 with no value); Young's modulus 14% low and 20% (32 cases); index 7% high and 11% (18 cases); dielectric constant κ 4% high and 24% (8 cases, and 2 with no value); Tauc gap 22% low and 29% (27 cases). Over amorphous materials of all sorts, they were 1% high and 2% for 50 bond lengths, and 1% high and 13% for 53 coordination numbers. Between like materials the Tauc gap did no better than predicting no change. There were too few cases to judge dielectric constant κ. No formation energy or thermal conductivity was compared.", "properties": {"density": {"bar": "met", "least_change_taken_as_resolved": "10%"}, "Young's modulus": {"bar": "missed, with an error in a change of 20%, against a bar of 13% and 44% for predicting no change", "least_change_taken_as_resolved": "22%"}, "refractive index": {"bar": "missed, with an error in a change of 11%, against a bar of 3.5% and 22% for predicting no change", "least_change_taken_as_resolved": "13%"}, "mean bond length": {"bar": "missed, with an error in a change of 2.7% among films, against a bar of 2% and 22% for predicting no change", "least_change_taken_as_resolved": "4%"}, "mean coordination number": {"bar": "missed, with an error in a change of 13% (15% among films), against a bar of 10% and 69% for predicting no change", "least_change_taken_as_resolved": "17%"}}, "failed": {"Tauc gap, between like materials": "an error in a change of 29%, against a bar of 9% and 24% for predicting no change"}}, "atoms_in_the_cell": {"Ge": 27, "S": 22, "Se": 20, "Te": 31}, "density_g_per_cm3": 4.272, "youngs_modulus_gpa": 15.276, "mean_coordination": 2.58, "mean_bond_length_angstrom": 2.448, "formation_energy_ev_per_atom": -0.114, "static_dielectric_constant": 11.995, "refractive_index": 2.847, "tauc_gap_ev": 1.108, "bulk_modulus_gpa": 12.225, "shear_modulus_gpa": 5.913, "electronic_dielectric_constant": 7.825, "hse06_gap_between_levels_at_gamma_ev": 0.94, "failures": [], "structure_from_the_learned_potential": {"cubic_cell_side_angstrom": 14.685, "positions_angstrom": {"Ge": [[1.591, 11.118, 3.298], [9.388, 11.451, 4.081], [14.505, 6.343, 11.245], [1.468, 13.713, 12.239], [6.708, 2.474, 1.159], [2.764, 8.056, 10.292], [3.635, 4.883, 4.184], [4.521, 10.464, 0.995], [12.753, 0.17, 0.272], [10.043, 13.363, 1.808], [1.767, 1.065, 0.215], [4.072, 1.218, 12.433], [12.601, 3.853, 9.512], [4.315, 13.098, 7.211], [4.723, 7.961, 4.553], [13.167, 1.41, 7.903], [6.528, 4.39, 4.789], [11.516, 6.843, 7.473], [13.76, 8.697, 5.139], [5.567, 11.418, 4.108], [9.569, 1.069, 14.018], [1.003, 14.32, 6.535], [4.333, 8.778, 12.834], [6.894, 3.156, 12.247], [0.059, 8.495, 8.103], [13.338, 13.136, 12.025], [7.165, 6.766, 7.402]], "S": [[9.053, 13.62, 14.533], [2.073, 9.298, 8.584], [4.684, 4.23, 6.07], [1.906, 13.584, 14.417], [10.914, 5.145, 8.927], [5.165, 2.485, 10.974], [5.467, 4.811, 2.855], [3.345, 14.185, 11.163], [6.142, 3.95, 14.146], [5.424, 12.2, 2.016], [11.664, 1.267, 13.322], [2.246, 9.189, 12.127], [11.607, 0.189, 2.195], [13.388, 4.424, 11.513], [7.74, 6.217, 5.266], [14.572, 14.488, 8.464], [14.125, 3.453, 7.938], [0.462, 11.893, 11.472], [5.19, 10.72, 13.562], [2.744, 6.876, 4.197], [14.419, 0.425, 11.96], [0.301, 9.193, 3.349]], "Se": [[11.636, 1.686, 9.687], [9.196, 2.617, 0.986], [2.204, 10.266, 1.022], [12.968, 12.599, 14.343], [1.95, 3.33, 3.601], [3.614, 10.177, 4.711], [2.534, 1.405, 6.165], [10.749, 11.134, 2.162], [10.738, 11.43, 6.035], [2.131, 12.279, 6.864], [8.55, 13.643, 3.623], [0.013, 6.849, 6.406], [5.677, 13.441, 5.28], [8.199, 1.152, 12.103], [13.341, 8.031, 9.985], [10.744, 5.475, 14.607], [2.243, 2.529, 13.092], [14.364, 1.752, 1.045], [1.902, 5.838, 10.256], [13.729, 10.283, 6.938]], "Te": [[8.845, 11.345, 7.688], [11.509, 8.03, 4.021], [11.303, 12.698, 10.489], [7.94, 2.259, 4.637], [8.601, 10.559, 12.965], [10.743, 5.247, 5.122], [5.711, 8.192, 1.707], [14.628, 7.134, 13.746], [5.454, 0.237, 14.503], [11.049, 10.221, 11.645], [8.231, 4.859, 10.841], [1.274, 4.725, 1.519], [4.337, 0.892, 7.942], [6.556, 4.537, 8.676], [11.999, 7.683, 14.049], [8.718, 14.176, 8.024], [3.792, 1.315, 1.829], [6.713, 13.783, 9.88], [5.333, 7.974, 10.567], [8.076, 7.882, 12.878], [11.974, 0.878, 5.643], [13.776, 6.101, 2.695], [7.499, 9.67, 4.318], [4.104, 6.899, 14.596], [9.618, 3.0, 6.684], [12.965, 3.829, 4.12], [5.013, 8.133, 7.326], [5.471, 11.511, 8.915], [14.132, 14.08, 4.52], [8.797, 6.918, 0.715], [9.134, 8.103, 8.347]]}}, "structure_relaxed_by_dft": {"cubic_cell_side_angstrom": 14.718, "positions_angstrom": {"Ge": [[1.612, 11.463, 3.075], [9.031, 11.572, 4.035], [0.203, 6.293, 11.287], [1.6, 13.409, 12.305], [6.757, 2.448, 1.007], [3.096, 8.11, 10.483], [3.441, 4.911, 3.763], [4.567, 10.463, 1.195], [12.818, 14.451, 0.336], [9.783, 13.169, 1.6], [1.824, 0.714, 0.262], [4.088, 1.001, 12.466], [12.633, 4.102, 9.672], [4.141, 13.506, 7.45], [4.215, 8.191, 4.344], [13.02, 1.712, 7.91], [6.288, 4.426, 4.688], [11.535, 6.87, 7.603], [13.87, 9.126, 5.34], [5.134, 11.713, 4.393], [9.699, 0.922, 14.004], [0.803, 14.504, 6.686], [4.697, 8.793, 13.086], [7.01, 3.009, 12.049], [0.39, 8.733, 8.224], [13.482, 12.792, 12.103], [7.026, 6.758, 7.193]], "S": [[9.042, 13.495, 14.263], [2.338, 9.569, 8.952], [4.312, 4.433, 5.785], [2.126, 13.274, 14.488], [11.057, 5.624, 9.531], [5.196, 2.216, 10.967], [5.401, 4.786, 2.648], [3.486, 13.916, 11.241], [6.474, 3.947, 13.947], [5.074, 12.341, 2.246], [11.873, 1.01, 13.463], [2.566, 9.044, 12.447], [11.584, 14.345, 2.194], [13.9, 4.312, 11.507], [7.577, 6.215, 5.072], [14.531, 0.257, 8.624], [13.806, 3.834, 7.781], [0.598, 11.583, 11.54], [5.476, 10.741, 13.894], [2.561, 6.952, 3.494], [14.554, 0.071, 12.117], [14.413, 10.153, 3.435]], "Se": [[11.562, 1.966, 9.756], [9.239, 2.226, 1.129], [2.333, 9.848, 1.272], [13.033, 12.209, 14.391], [1.791, 3.359, 3.103], [3.158, 10.359, 4.886], [2.304, 1.519, 6.052], [9.971, 10.838, 1.975], [10.781, 11.616, 5.666], [1.998, 12.518, 7.192], [8.35, 13.771, 3.404], [0.605, 7.428, 6.257], [5.179, 13.851, 5.306], [8.785, 1.413, 11.884], [13.712, 7.885, 9.958], [11.101, 5.183, 14.625], [2.155, 2.188, 13.105], [14.524, 1.024, 1.411], [2.31, 5.881, 10.265], [13.789, 10.494, 7.334]], "Te": [[9.345, 11.693, 7.722], [11.654, 8.165, 4.345], [11.558, 12.46, 10.406], [7.744, 2.307, 4.78], [8.882, 10.116, 12.701], [10.767, 5.328, 5.247], [6.043, 8.43, 2.246], [0.083, 7.228, 13.777], [5.536, 0.142, 14.527], [11.28, 9.862, 11.235], [8.089, 4.551, 10.278], [0.864, 4.904, 1.094], [3.807, 1.291, 8.087], [5.917, 4.869, 8.623], [12.081, 7.384, 13.665], [8.839, 14.451, 7.99], [3.844, 1.459, 1.725], [7.172, 13.579, 10.025], [5.69, 8.075, 10.791], [8.357, 7.476, 13.05], [11.821, 0.981, 5.703], [13.688, 6.424, 2.771], [7.108, 10.115, 5.043], [4.748, 6.968, 0.218], [9.457, 3.159, 6.755], [12.983, 4.048, 4.093], [4.793, 8.084, 6.933], [5.491, 11.775, 8.814], [13.832, 13.87, 4.89], [9.217, 6.564, 0.867], [9.044, 8.089, 8.077]]}}, "run_times": ["melt and quench on a learned NEP in LAMMPS, and an anneal on PET-MAD-S 1.6, 6 runs (100 atoms): 1,038 to 1,244 s each on 4 vCPUs (AMD EPYC).", "r²SCAN+rVV10 relaxation in VASP, 6 runs (100 atoms): 604 to 2,771 s each on 16 vCPUs (AMD EPYC).", "r²SCAN response to a field in VASP, 4 runs (100 atoms): 2,696 to 3,938 s each on 16 vCPUs (AMD EPYC).", "r²SCAN+rVV10 force constants in VASP, 4 runs (100 atoms): 595 to 1,125 s each on 16 vCPUs (AMD EPYC).", "r²SCAN+rVV10 elastic constants in VASP, 6 runs (100 atoms): 1,113 to 2,693 s each on 16 vCPUs (AMD EPYC, Intel Xeon).", "HSE06 levels in VASP, 4 runs (100 atoms): 239 to 265 s each on 16 vCPUs (AMD EPYC).", "r²SCAN optical spectrum in VASP, 4 runs (100 atoms): 771 to 1,300 s each on 16 vCPUs (AMD EPYC)."]}